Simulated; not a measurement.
{"formula": "PbTiO3", "space_group": "P4mm", "property": "band gap", "method": {"name": "HSE06, without phonons or spin–orbit coupling, but for the values that name the coupling", "program": "dft", "known_error": "In our tests on 25 oxides of early transition metals to which it gave 2 to 4 eV, HSE06 missed the measured gap, mostly an edge of absorption, by 0.4 eV on average, and was usually too wide."}, "notes": ["The change that spin–orbit coupling makes to the gap is from HSE06 made self-consistent with it."], "caution": "The crystal's structure or ground state is in some doubt; see the notes after the results.", "structure": {"cell": {"a": 3.842, "c": 4.486}, "sites": [["Pb", "1a", 0, 0, 0], ["Ti", "1b", 0.5, 0.5, 0.4515], ["O", "1b", 0.5, 0.5, 0.8396], ["O", "2c", 0.5, 0, 0.3486]], "relaxed_in": "r²SCAN", "starting_structure": "a measured one from the Crystallography Open Database"}, "values": {"band_gap_eV": 3.06, "gap_type": "indirect", "valence_top_at": "X", "conduction_bottom_at": "Z", "least_direct_gap_eV": 3.98, "least_direct_gap_at": "X", "band_gap_with_spin_orbit_eV": 3.04, "least_direct_gap_with_spin_orbit_eV": 3.71}, "ground_state": {"method": "r²SCAN", "program": "dft", "energy_above_hull_meV_per_atom": 0, "band_gap_eV": 2.15, "band_gap_with_spin_orbit_eV": 2.13, "magnetic_order": "none"}, "notes_on_the_results": {"notes": ["The remaining notes are on the crystal's structure and ground state.", "Its cell's c ends 8% longer than in the measured structure from which it began, which is beyond the usual error."]}, "run_times": {"this_property": ["HSE06 single point with band energies, 2 runs (5 atoms, bands at 2 k-points): 11 s (180 k-points) and 11 s (54 k-points) on 16 vCPUs (AMD EPYC).", "HSE06+SOC single point with band energies (5 atoms, 54 k-points, bands at 2 k-points): 20 s on 16 vCPUs (AMD EPYC).", "Together these used 11 vCPU-minutes."]}}